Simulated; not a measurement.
{"material": "amorphous Mg₃₀Sn₂₈In₂₃Si₁₉ oxide", "family": "amorphous oxide semiconductors", "design": {"base": "Sn", "second": "Si", "second_percent": 19, "third": "Mg", "third_percent": 30, "fourth": "In", "fourth_percent": 23}, "nominal_atomic_percent": {"In": 8.9, "Mg": 11.61, "O": 61.32, "Si": 7.35, "Sn": 10.83}, "method": "The learned potential PET-MAD-S 1.6 cooled 6 melts of about 100 atoms (starting temperature 3400 to 4200 K) at 75 to 92 K/ps, with its pressure corrected to DFT's, to 45% of their starting temperature, and then to 300 K in a few ps. r²SCAN+rVV10 then relaxed each glass's atoms and volume at 0 K. Springs kept the hot anions from pairing. So fast a quench leaves more disorder than a real glass has, and the composition may really crystallise or unmix. VASP then calculated the cells in r²SCAN+rVV10 at one k-point, without spin. A cell counts as relaxed if no force is over 0.15 eV/Å. A learned potential proposes how the ions follow a strain or a field, and directions in which it slides are pinned. That can leave one cell's modulus a fifth too high. The moduli are Voigt's averages, an upper bound. Neighbours are counted within 1.32 times the cation's usual distance to its three nearest anions, and their means are over the cations. The mean bond length averages each kind of bond's median. The formation energy is from the elements' crystals and molecules, whose runs had their own cutoff and k-meshes, with no correction. The electrons' responses are plain r²SCAN's. The spectrum is of independent electrons on a finer mesh, with the empty bands raised by HSE06's shift. Tauc's line is fitted where α is 30,000 to 200,000 per cm, and no gap is given where it ends well below the cells' lowest transitions. The index is at 633 nm, from ε∞ in a finite field, with that spectrum's dispersion.", "check_against_measurements": {"summary": "Against measurements on dense films and bulk glasses of oxides and oxynitrides, this method's mean error, and its root-mean-square error in a change, were: density 1% low and 5% (45 cases); Young's modulus 18% low and 21% (29 cases); index 1% high and 3% (34 cases); dielectric constant κ 3% low and 37% (76 cases); Tauc gap 13% low and 23% (31 cases, and 1 with no value). Over amorphous materials of all sorts, they were 1% high and 2% for 50 bond lengths, and 1% high and 13% for 53 coordination numbers. No formation energy or thermal conductivity was compared.", "properties": {"density": {"bar": "met", "least_change_taken_as_resolved": "12%"}, "Young's modulus": {"bar": "missed, with an error in a change of 21% (23% among films), against a bar of 11% and 64% for predicting no change", "least_change_taken_as_resolved": "26%"}, "refractive index": {"bar": "missed, with an error in a change of 4.1% among films, against a bar of 3.5% and 19% for predicting no change", "least_change_taken_as_resolved": "7%"}, "dielectric constant κ": {"bar": "missed, with an error in a change of 37% (45% among films), against a bar of 15% and 90% for predicting no change", "least_change_taken_as_resolved": "57%"}, "mean bond length": {"bar": "missed, with an error in a change of 2.7% among films, against a bar of 2% and 22% for predicting no change", "least_change_taken_as_resolved": "4%"}, "mean coordination number": {"bar": "missed, with an error in a change of 13% (15% among films), against a bar of 10% and 69% for predicting no change", "least_change_taken_as_resolved": "17%"}}}, "density_g_per_cm3": {"mean": 5.083, "standard_error": 0.044, "cells": 6}, "youngs_modulus_gpa": {"mean": 113.804, "standard_error": 6.398, "cells": 6}, "refractive_index": {"mean": 1.873, "standard_error": 0.012, "cells": 4}, "static_dielectric_constant": {"mean": 12.338, "standard_error": 0.652, "cells": 4}, "mean_coordination": {"mean": 5.18, "standard_error": 0.029, "cells": 6}, "mean_bond_length_angstrom": {"mean": 2.013, "standard_error": 0.003, "cells": 6}, "formation_energy_ev_per_atom": {"mean": -2.309, "standard_error": 0.014, "cells": 6}, "reuss_lower_bound_on_youngs_modulus_gpa": 108.381, "neighbours": {"In": {"O": {"number": 5.537, "median_distance_angstrom": 2.149}}, "Mg": {"O": {"number": 5.157, "median_distance_angstrom": 2.045}}, "O": {"In": {"number": 0.81, "median_distance_angstrom": 2.149}, "Mg": {"number": 0.978, "median_distance_angstrom": 2.045}, "Si": {"number": 0.488, "median_distance_angstrom": 1.639}, "Sn": {"number": 0.995, "median_distance_angstrom": 2.052}}, "Si": {"O": {"number": 4.091, "median_distance_angstrom": 1.639}}, "Sn": {"O": {"number": 5.646, "median_distance_angstrom": 2.052}}}, "notes_on_the_results": {"remarks": ["HSE06's highest filled and lowest empty levels at Γ, which may be a defect's, lie 2.76, 3.15, 3.23, 2.93 eV apart in the cells. It puts the six levels on each side of the gap 1.14 eV further apart, on average, than r²SCAN does.", "No Tauc gap is given, since the fitted line ends below the cells' lowest transitions.", "The cells' own indices are 1.850, 1.856, 1.887, 1.898, and those cells' mean density is 5.053 g/cm³."]}, "run_times": ["melt and quench on the learned potential PET-MAD-S 1.6 (with VASP's single points, to correct its pressure), 6 runs (96 to 103 atoms): 1,686 to 4,146 s each on 16 vCPUs (AMD EPYC, Intel Xeon).", "r²SCAN+rVV10 relaxation in VASP, 6 runs (96 to 103 atoms): 402 to 1,600 s each on 16 vCPUs (AMD EPYC, Intel Xeon).", "r²SCAN response to a field in VASP, 4 runs (96 to 103 atoms): 1,340 to 2,166 s each on 16 vCPUs (AMD EPYC, Intel Xeon).", "r²SCAN+rVV10 force constants in VASP, 4 runs (96 to 103 atoms): 607 to 892 s each on 16 vCPUs (AMD EPYC, Intel Xeon).", "r²SCAN+rVV10 elastic constants in VASP, 6 runs (96 to 103 atoms): 1,086 to 2,248 s each on 16 vCPUs (AMD EPYC).", "HSE06 levels in VASP, 4 runs (96 to 103 atoms): 182 to 361 s each on 16 vCPUs (AMD EPYC).", "r²SCAN optical spectrum in VASP, 4 runs (96 to 103 atoms): 1,132 to 2,009 s each on 16 vCPUs (AMD EPYC)."]}